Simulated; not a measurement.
{"formula": "Y2NiAu", "space_group": "P2_1/m", "property": "Bader charges", "method": {"name": "r²SCAN, with Bader's analysis of the density", "program": "our DFT code", "known_error": "In our tests on over 100 crystals, our DFT code's and VASP's mean charges of an element differed by 0.01 e in the median, and by about 0.3 e at most, in perchlorates, where our DFT code's match a calculation with all the electrons."}, "notes": ["A Bader charge is not an oxidation state: in a salt it's usually smaller, and in an alloy it also counts how the atoms share the space.", "Our own script averages the atoms' charges, and gives any maximum of the density on a bond between two like atoms of a non-metal or metalloid to those atoms.", "Electrons between the atoms, as in an electride, count as an atom's unless the density has a maximum there.", "The values leave out spin–orbit coupling."], "structure": {"cell": {"a": 5.583, "b": 4.435, "c": 7.609, "beta": 110.68}, "sites": [["Y", "2e", 0.2121, 0.25, 0.4332], ["Y", "2e", 0.2286, 0.25, 0.9261], ["Ni", "2e", 0.6565, 0.25, 0.2903], ["Au", "2e", 0.659, 0.25, 0.7868]], "relaxed_in": "r²SCAN", "starting_structure": "a calculated one from the Alexandria database"}, "values": {"mean_charges_e": {"Y": 1.61, "Ni": -1.37, "Au": -1.86}, "mean_basin_volumes_Å3": {"Y": 16.5, "Ni": 24.1, "Au": 30.9}}, "ground_state": {"method": "r²SCAN", "program": "our DFT code", "energy_above_hull_meV_per_atom": 22, "magnetic_order": "none"}, "run_times": {"this_property": ["Our DFT code, r²SCAN single point with Bader charges (8 atoms, 528 k-points): 13 s on 16 vCPUs (AMD EPYC)."]}}